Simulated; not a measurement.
{"formula": "BeCl2", "space_group": "Ibam", "property": "the cohesive energy, and the share of it that comes from correlation", "method": {"name": "AFQMC on cohesion, starting from the crystal as relaxed in r²SCAN+rVV10", "program": "Our DFT code; VASP 6.6.1", "as_run": ["Our DFT code calculated the energy by auxiliary-field quantum Monte Carlo (AFQMC) for the structure that r²SCAN+rVV10 relaxed, in a supercell of 6 atoms at one k-point, with a basis made from PBEsol's orbitals. VASP carried it to the infinite crystal by the random-phase approximation (RPA) on Hartree–Fock orbitals."], "by_quantity": ["cohesive energy: AFQMC"], "in_general": "Auxiliary-field quantum Monte Carlo (AFQMC), without a constraint, in a supercell of up to 168 electrons, carried to the infinite crystal by Hartree–Fock and the random-phase approximation (RPA). It leaves out vibrations and spin–orbit coupling. Our DFT code does the random walk, with harder atomic datasets than a ground state's, at their own cutoff. VASP gives Hartree–Fock and the RPA. Our own scripts choose the supercells, extrapolate in the basis and the k-mesh, and add the parts.", "caveats": ["The error is judged from tests against measurements, the walk's noise and the supercell's shape."]}, "notes": ["Our DFT code calculated the energy by auxiliary-field quantum Monte Carlo (AFQMC) for the structure that r²SCAN+rVV10 relaxed, in a supercell of 6 atoms at one k-point, with a basis made from PBEsol's orbitals. VASP carried it to the infinite crystal by the random-phase approximation (RPA) on Hartree–Fock orbitals."], "caution": "Some of these results are doubtful; see the notes after them.", "values": {"cohesive_energy_by_AFQMC_in_eV_per_atom": 3.77, "correction_by_AFQMC_to_the_cohesive_energy_in_eV_per_atom": -0.09, "share_of_the_cohesive_energy_that_comes_from_correlation_in_%": 24}, "structure": {"cell": {"a": 5.155, "b": 9.693, "c": 5.204}, "sites": [["Be", "4a", 0, 0, 0.25], ["Cl", "8j", 0.2129, 0.1135, 0]], "relaxed_in": "r²SCAN+rVV10", "starting_structure": "a measured one from the Crystallography Open Database"}, "notes_on_the_results": {"notes": ["Cohesive energy by AFQMC: 3.77 ± 0.06 eV per atom, from free atoms that are calculated in the same way, without zero-point motion.", "r²SCAN+rVV10 itself gives 3.86 eV per atom, so the correction by AFQMC is −0.09 ± 0.06.", "That correction is under twice its error, so it doesn't quite settle whether the two methods disagree.", "On the same structure, Hartree–Fock gives 2.86 eV per atom, and with the RPA's correlation on its orbitals it gives 3.64. The walk adds 0.13 to that, since the RPA overstates the free atoms' correlation more than the crystal's. So correlation gives 24 ± 1% of the cohesive energy.", "The error is judged from tests against measurements, the walk's noise and the supercell's shape. Much of it cancels between two forms of one formula, whose corrections have differed by about 0.02 eV per atom in our runs. The walk had 104 orbitals, and was carried to a complete basis by walking with more for each electron in the same cell."], "on_the_method": {"uncertainty_of_the_calculation": {"cohesive energy": "0.06 eV per atom"}}}, "run_times": {"this_calculation": ["Our DFT code, PBEsol ground state (6 atoms, 3×3×3 k-mesh): 2 s on 4 vCPUs (AMD EPYC).", "Our DFT code, free-projection AFQMC energy with its PBEsol orbitals, 2 runs (6 atoms, 1 k-point, 32 correlated electrons): 83 s (104 orbitals, statistical error of 0.8 meV per atom) and 5.6 min (192 orbitals, statistical error of 1.2 meV per atom) on 16 vCPUs (AMD EPYC).", "Our DFT code, free-projection AFQMC energy with its PBEsol orbitals (6 atoms, 1 k-point, 32 correlated electrons, 368 orbitals, statistical error of 0.7 meV per atom): 18 min on 32 vCPUs (AMD EPYC)."]}}